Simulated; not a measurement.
{"material": "amorphous Ge₄₁Te₅₉", "nominal_atomic_percent": {"Ge": 41.0, "Te": 59.0}, "how_its_cells_were_made": "A learned potential (a NEP) cooled 6 melts of about 100 atoms (starting temperature 1200 K) at 0.7 to 6.3 K/ps, under 0.3 GPa, and another, PET-MAD, annealed them. VASP, in r²SCAN+rVV10 without spin, then relaxed each glass's atoms and volume at 0 K. The melts were cooled under a load, which was chosen to bring six trial glasses near their measured densities. So fast a quench leaves more disorder than a real glass has, and the composition may really crystallise or unmix.", "remarks": ["Some of these results are doubtful; see the notes after them."], "cell": "Number 2 of 5. One cell's values scatter about the glass's.", "atoms_in_the_cell": {"Ge": 41, "Te": 59}, "structure": {"method": "A learned potential's quench, last relaxed in r²SCAN+rVV10 by our DFT code.", "cubic_cell_side_angstrom": 14.845, "positions_angstrom": {"Ge": [[4.1, 7.08, 6.93], [4.11, 2.26, 9.68], [8.85, 4.29, 12.32], [7.49, 9.01, 7.1], [12.32, 2.82, 5.77], [12.2, 8.23, 11.03], [14.03, 1.05, 6.24], [12.1, 6.22, 12.61], [4.45, 0.36, 1.79], [2.11, 11.65, 2.46], [4.4, 9.3, 0.68], [13.37, 13.05, 11.57], [4.09, 2.59, 0.81], [8.19, 8.78, 13.97], [8.21, 0.63, 9.54], [0.8, 6.42, 9.64], [6.89, 5.91, 0.69], [14.6, 0.85, 8.68], [6.47, 0.96, 12.51], [5.87, 12.61, 8.04], [2.54, 14.44, 4.88], [7.77, 1.73, 0.97], [0.74, 10.72, 10.58], [2.23, 5.64, 1.25], [14.24, 6.01, 3.75], [9.64, 0.32, 6.15], [3.75, 9.18, 8.2], [7.34, 5.49, 5.35], [2.28, 3.62, 6.79], [10.43, 7.77, 1.74], [11.79, 6.89, 6.94], [5.24, 5.35, 8.22], [10.67, 0.11, 9.73], [14.67, 8.24, 0.68], [1.03, 7.88, 13.21], [11.98, 9.33, 3.09], [9.77, 4.36, 3.0], [10.87, 14.14, 13.91], [1.22, 13.66, 8.93], [11.1, 13.13, 2.79], [5.04, 10.35, 4.86]], "Te": [[2.83, 10.68, 6.22], [6.47, 14.21, 0.45], [5.02, 0.51, 4.29], [7.22, 11.44, 5.71], [10.96, 11.26, 4.53], [3.32, 14.53, 7.68], [9.84, 9.2, 10.43], [9.7, 6.5, 4.54], [4.18, 5.0, 10.54], [0.32, 3.95, 0.88], [14.78, 11.45, 8.21], [3.94, 4.37, 2.71], [1.48, 7.65, 2.71], [1.35, 2.92, 9.26], [7.61, 10.98, 12.81], [12.0, 3.0, 3.16], [10.54, 12.95, 11.51], [3.31, 6.66, 13.97], [2.38, 8.62, 10.55], [6.19, 3.24, 14.2], [7.18, 2.87, 10.43], [10.75, 4.94, 10.62], [7.21, 0.32, 7.13], [7.08, 6.68, 12.85], [6.97, 13.45, 10.57], [9.88, 12.3, 0.65], [10.06, 1.74, 14.38], [13.57, 4.67, 6.99], [4.84, 11.46, 2.52], [4.88, 3.31, 6.62], [7.37, 8.61, 1.58], [7.49, 3.17, 3.43], [6.02, 9.85, 9.33], [1.95, 12.91, 11.36], [13.62, 10.3, 12.28], [13.76, 10.52, 1.53], [3.83, 0.89, 12.01], [14.03, 13.51, 5.19], [14.73, 5.57, 12.08], [13.41, 8.26, 5.09], [13.46, 14.28, 13.98], [7.78, 5.94, 7.95], [2.0, 10.7, 14.74], [12.83, 6.39, 1.39], [11.19, 13.59, 7.57], [9.25, 14.75, 3.64], [2.09, 2.62, 13.98], [10.01, 2.78, 6.91], [5.47, 7.59, 4.73], [13.58, 8.08, 8.81], [4.82, 11.08, 13.56], [10.08, 9.59, 7.7], [1.21, 2.14, 4.87], [10.76, 8.83, 14.07], [12.63, 1.82, 10.14], [9.54, 5.09, 0.49], [1.77, 6.16, 6.26], [13.57, 14.14, 2.52], [2.05, 14.25, 1.65]]}}, "density": {"method": "The volume that VASP's r²SCAN+rVV10 gave after the learned potential's quench.", "known_error": "It was about 4% under the measured density in 32 chalcogenide glasses and films.", "g_per_cm3": 5.33}, "thermal_conductivity": {"method": "Calculated by the harmonic theory of Allen and Feldman, in r²SCAN+rVV10 without spin, by our plane-wave PAW DFT code. That relaxed the cell's atoms again at its volume, to 0.003 eV/Å, and found its force constants by perturbation theory, at 300 eV and Γ. They were interpolated to 4×4×4 wavevectors. The long-ranged forces of the Born charges are left out in this cell, where the filled and empty levels at that k-point, which may be a defect's, lie within 0.5 eV, and the levels there are smeared by 0.05 eV. A mode's diffusivity sums its couplings to the others by the heat flux, and we gave that sum's delta function a Gaussian's standard deviation of 0.3 meV, which is four spacings of the lower half of the modes. The modes have Bose–Einstein statistics, and the structure is frozen at every temperature. Anharmonicity, the long free paths of sound waves, any electrons' heat and a film's interfaces are left out.", "known_error": "It usually reads low, and it failed its check on changes. For about 35 chalcogenide glasses and films at room temperature, it gave a median of about 0.75 of the measured value, and 0.6 to 1.15 for eight in ten. Most bulk selenides read about 0.7, as did Ge₂Sb₂Te₅, the best-measured film, while one laboratory's films and two Te-rich glasses mostly read high. It followed the changes among bulk Ge–Ga–Se glasses, but among like tellurides it did worse than assuming none. Other temperatures are unchecked, and many such glasses soften or crystallise below 600 K.", "at_300_k_w_per_m_k": 0.148, "along_x_y_and_z_at_300_k_w_per_m_k": [0.157, 0.154, 0.135], "by_temperature_w_per_m_k": {"100 K": 0.139, "150 K": 0.145, "200 K": 0.147, "250 K": 0.148, "300 K": 0.148, "400 K": 0.149, "500 K": 0.149, "600 K": 0.15}}, "notes_on_the_results": {"remarks": ["4 of the 6 melts showed Bragg peaks at first, and ended amorphous only when cooled again, faster.", "1 of the 6 melts ended with crystallites or stacked layers, and is left out."]}, "run_times": ["r²SCAN+rVV10 relaxation, perturbation theory and Allen–Feldman sums in our DFT code (100 atoms): 2,676 s on 16 vCPUs (AMD EPYC)."]}